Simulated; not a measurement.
{"material": "A free film of polar orthorhombic (Pca2₁) HfO2 with (111) faces, 5 layers of cations thick, at its crystal's own lattice, with 2 × (OH⁻ added on the polarisation's positive face and H⁺ added on its negative one) in the cell", "series": ["A free film of polar orthorhombic (Pca2₁) HfO2 with (111) faces, 5 layers of cations thick, at its crystal's own lattice. What changes is what cancels the polarisation's bound charge.", "A free film of polar orthorhombic (Pca2₁) HfO2 with (111) faces, 5 layers of cations thick, at its crystal's own lattice, with n × (OH⁻ added on the polarisation's positive face and H⁺ added on its negative one) in the cell. What changes is the number n.", "A free film of a compound in the phase polar orthorhombic (Pca2₁) with (111) faces, 5 layers of cations thick, at its crystal's own lattice, with 2 × (OH⁻ added on the polarisation's positive face and H⁺ added on its negative one) in the cell. What changes is the compound."], "method": "Plane-wave PAW DFT in VASP 6.6.1, with static nuclei and a 600 eV cutoff, on a neutral periodic film of Hf20O42H4 with 14 Å of vacuum and a dipole correction. It was cut from the crystal's r²SCAN+rVV10 structure (indexed on a cell of 5.225, 5.015 and 5.038 Å at 90.0°, 90.0° and 90.0°), with a face of 7.108 × 7.242 Å at 60.8°. Energies are on a 1×2 k-mesh that is shifted off Γ. Levels are on a 2×2 one with Γ, which can miss a band's edge, and so are HSE06's energies, as differences from r²SCAN+rVV10's. One-shot HSE06 is HSE06's energy and levels on r²SCAN+rVV10's orbitals, without self-consistency. There is no vibrational energy, substrate or electrode. The learned potential PET-MAD, with an electrostatic term of ours, relaxed 886 arrangements of a face on 1 cut of the crystal, with the inside held, and then 48 whole films. It also relaxed 3 starts made from the forms that like films take at another thickness or strain, in a smaller cell or in a like compound. With steps from PET-MAD, r²SCAN+rVV10 relaxed 6 structures, and this is the lowest. The others ended +0.00, +0.08, +0.09, +0.09 and +0.13 eV from it. No larger cell was searched, and no other phase unless this film or a like one fell into it. Every atom was free, with no symmetry. The other functionals' values are single points on that structure and on its crystal's. By our own marks, a film keeps its phase if at most a twentieth of its middle layers' bonds break, as few are new, and as vectors they lie within 0.35 Å of the crystal's on average. A bond that moves by over 1.2 Å counts as broken. Though they pass these marks, we count 3 of its relaxed structures as having left the phase, since the symmetry, within 0.2 Å and apart from any hydrogen, forbids a polarisation along the crystal's. Though they pass these marks, we count 3 of its relaxed structures as having left the phase, since the middle's polar shift is within 0.1 Å of that in a lower one with such a symmetry.", "known_errors": ["We have no measured energy for this sort of ending.", "The crystals' ionisation energies in HSE06, one-shot or self-consistent, against 9 from photoemission on oxides and GaN: 7% off on average (our mark is 10%), and 3 are too large in size; the changes between them are 71% off (mark 50%), and 24 of 27 go the right way. This missed our marks.", "A search with twice the effort, from another seed, found a lower form, by over 0.02 J/m², in 3 of 34 films with an ending or moved ions that keep their phase. The largest gain was 0.09 J/m², or 8% of their mean surface energy.", "The records give the forms so found, but a film with no such start may have missed as much.", "With hydrogen on the faces, the levels depend on which of several nearly tied arrangements is lowest. In 33 of our first 94 watered films with several forms, those within 0.1 eV of each other differed by over 0.5 eV in the vacuum's step, and by up to 1.9 eV, or 30% of an ionisation energy.", "In PBEsol, Quantum ESPRESSO's energies for each area differ from VASP's by 1.1% on average, in 82 of our bare films.", "On average over the 348 of our bare HfO2 films that had both, one-shot HSE06 differs from self-consistent HSE06 by 0.3% in the energy for each area, +0.05 eV (+0.6%) in the ionisation energy and +0.13 eV (+2.5%) in the gap.", "Another code, our DFT code, with its own PAW files, puts the polar, antipolar and tetragonal crystals' r²SCAN+rVV10 energies over the monoclinic's within 2.1 meV per cation of VASP's, and within 3.5%."], "doubts": ["Some of these results are doubtful; see the notes after them."], "thickness_at_the_crystal's_density_nm": 1.47, "r²SCAN+rVV10_phase": "Of the 53 bonds that its middle has as cut, it has broken 2, and it has made 2 new. As vectors they lie 0.33 Å from the crystal's. The coordination there is 6.8. That passes our marks, but it has left its polar phase: within 0.2 Å, with all its cations alike and apart from any hydrogen, it has the symmetry P-1, which forbids a polarisation along the crystal's. Of the compound's crystals that we calculated, each turned and strained to fit, the nearest to its middle is monoclinic (P2₁/c), with the atoms a root-mean-square 0.27 Å off, and the next is polar orthorhombic (Pca2₁), at 0.36 Å. That is no close fit.", "energies": {"about": "The film's energy over that of its crystal and the gases, for the area of its two faces, so it's their mean. The cell takes up 2 H2O, as free molecules at 0 K.", "excess_energy_J_per_m2": {"r²SCAN+rVV10": 0.997, "r²SCAN": 0.833, "PBEsol": 0.765, "LDA": 0.836, "one-shot HSE06": 0.81, "spread_as_percent_of_the_main_value": 23}, "the_compound's_usual_phase": "monoclinic (P2₁/c)", "the_film's_energy_over_that_phase's_crystal_and_the_gases_meV_per_cation": {"r²SCAN+rVV10": 324.4, "r²SCAN": 295.3, "PBEsol": 274.3, "LDA": 282.9, "one-shot HSE06": 299.0}, "its_own_crystal's_part_of_that_meV_per_cation": {"r²SCAN+rVV10": 44.8, "r²SCAN": 61.7, "PBEsol": 60.0, "LDA": 48.6, "one-shot HSE06": 71.9}, "energy_of_the_change_from_the_bare_film_eV": {"for": "each pair of charges", "r²SCAN+rVV10": -2.147, "r²SCAN": -1.874, "PBEsol": -1.843, "LDA": -2.336, "one-shot HSE06": -1.533, "methods_agree_on_the_sign": "yes"}}, "r²SCAN+rVV10_stress": {"about": "The film's stress beyond its crystal's, as the mean of its two faces. It's positive where a face would shrink, and x is along the cell's first axis.", "excess_stress_N_per_m": {"xx": 3.48, "yy": 3.09, "xy": -1.2}}, "r²SCAN+rVV10_polarisation": {"the_crystal's_bound_charge_by_formal_charges": "0.91 e on each face of the cell (33 μC/cm²), positive on the bottom", "opposite_charge_of_the_moved_ions_e": 2}, "levels_eV": {"the_top's_vacuum_over_the_bottom's": {"r²SCAN+rVV10": -0.07, "r²SCAN": -0.07, "PBEsol": -0.06, "LDA": -0.06}, "about_the_edges": "Against the vacuum beside each face. The film's own edges are its last filled and first empty levels, wherever in the film they lie.", "the_film's_own_edges": {"r²SCAN+rVV10": {"top": {"ionisation_energy": 5.6, "electron_affinity": 1.07}, "bottom": {"ionisation_energy": 5.67, "electron_affinity": 1.13}, "gap": 4.53}, "one-shot HSE06": {"top": {"ionisation_energy": 6.3, "electron_affinity": 0.88}, "bottom": {"ionisation_energy": 6.37, "electron_affinity": 0.94}, "gap": 5.43}}}, "r²SCAN+rVV10_structure": {"about": "Coordinations are Hoppe's effective ones, with their weighted bond lengths. An anion's charge is Bader's, with its hydrogens'. A face's anions are those down to 1.2 Å under its outer layer of cations.", "space_group_within_0.05_A": "P1", "its_cut_leaves_two_like_faces": false, "the_crystal": {"coordination": 6.8, "bond_A": 2.131, "bader_charge_e": 2.67, "anions": ["4 O on 3 cations at 2.10 Å, -1.32 e", "4 O on 4 cations at 2.17 Å, -1.34 e"]}, "layers_of_cations_from_the_top": {"coordination": [6.0, 6.7, 6.8, 6.8, 6.0], "bond_A": [2.112, 2.137, 2.137, 2.139, 2.112], "bader_charge_e": [2.63, 2.66, 2.66, 2.66, 2.63]}, "spacings_between_them_A": [2.918, 2.865, 2.861, 2.915], "their_changes_from_the_crystal's_percent": [-0.7, -2.5, -2.6, -0.8], "each_face's_anions_and_any_foreign_ones_inside": {"top": ["4 O on 3 cations at 2.15 Å, -1.34 e", "2 O on 4 cations at 2.18 Å, -1.33 e", "2 OH on 2 cations at 2.21 Å, -0.71 e"], "bottom": ["4 O on 3 cations at 2.15 Å, -1.34 e", "2 O on 4 cations at 2.18 Å, -1.33 e", "2 OH on 2 cations at 2.21 Å, -0.71 e"]}, "cell_A": [[7.108, 0.0, 0.0], [3.538, 6.319, 0.0], [0.0, 0.0, 29.7]], "fractional_positions": {"H": "0.2402 0.1714 0.7641; 0.6791 0.0853 0.7543; 0.4588 0.6601 0.2458; 0.8968 0.5749 0.2359", "O": "0.2738 0.2423 0.7406; 0.7454 0.9652 0.7343; 0.3278 0.8466 0.7229; 0.8183 0.3078 0.7194; 0.1517 0.6298 0.7069; 0.6922 0.6725 0.6815; 0.5047 0.2595 0.6682; 0.1530 0.1484 0.6652; 0.9262 0.9260 0.6418; 0.3994 0.6553 0.6322; 0.0150 0.5187 0.6276; 0.4936 0.9742 0.6202; 0.8034 0.3271 0.6128; 0.3473 0.3628 0.5796; 0.1379 0.9558 0.5680; 0.8098 0.8364 0.5677; 0.5558 0.6249 0.5444; 0.9942 0.4002 0.5426; 0.6781 0.2097 0.5313; 0.3936 0.0563 0.5275; 0.1456 0.6728 0.5202; 0.9932 0.0708 0.4799; 0.7510 0.6836 0.4720; 0.4596 0.5347 0.4687; 0.1535 0.3381 0.4556; 0.5861 0.1187 0.4553; 0.3288 0.9077 0.4324; 0.0031 0.7872 0.4320; 0.7912 0.3811 0.4206; 0.3366 0.4175 0.3862; 0.6438 0.7715 0.3799; 0.1214 0.2269 0.3721; 0.7395 0.0887 0.3678; 0.2122 0.8195 0.3581; 0.9844 0.5975 0.3348; 0.6341 0.4857 0.3319; 0.4450 0.0733 0.3186; 0.9857 0.1157 0.2929; 0.3191 0.4381 0.2805; 0.8092 0.8994 0.2771; 0.3924 0.7802 0.2658; 0.8634 0.5039 0.2594", "Hf": "0.0108 0.9780 0.7006; 0.0091 0.4473 0.6941; 0.4853 0.5305 0.6932; 0.4797 0.9983 0.6906; 0.6887 0.6478 0.6010; 0.6654 0.1459 0.5996; 0.1632 0.1990 0.5928; 0.1414 0.6890 0.5920; 0.3455 0.3444 0.5046; 0.3161 0.8437 0.5024; 0.8221 0.8999 0.4974; 0.7919 0.3985 0.4952; 0.9968 0.0552 0.4079; 0.9746 0.5459 0.4070; 0.4730 0.5989 0.4002; 0.4474 0.0991 0.3991; 0.6577 0.7477 0.3095; 0.6519 0.2153 0.3070; 0.1281 0.2985 0.3058; 0.1265 0.7679 0.2994"}}, "notes_on_the_results": {"doubts": ["This film has left the phase that it was cut from, so its values are those of what it became, and its energy for each area isn't that phase's surface energy. "]}, "run_times": ["a crystal's r²SCAN+rVV10 relaxation in VASP, with steps from PET-MAD, 6 runs (12 atoms): 264 to 519 s each on 8 vCPUs (AMD EPYC).", "a search of the faces with the learned potential PET-MAD, 5 runs (60 to 66 atoms): 342 to 539 s each on 16 vCPUs (AMD EPYC, Intel Xeon).", "a film's r²SCAN+rVV10 relaxation in VASP, with steps from PET-MAD, 10 runs (60 to 66 atoms): 754 to 2,216 s each on 16 vCPUs (AMD EPYC, Intel Xeon).", "relaxations with the learned potential PET-MAD, 4 runs (60 to 66 atoms): 40 to 81 s each on 8 vCPUs (AMD EPYC, Intel Xeon).", "a film's single points in VASP, in r²SCAN+rVV10, r²SCAN, PBEsol and the LDA, with Bader's charges by critic2, 2 runs (60 to 66 atoms): 958 to 1,091 s each on 16 vCPUs (AMD EPYC, Intel Xeon).", "a film's one-shot HSE06 single point in VASP, after one in r²SCAN+rVV10, 2 runs (60 to 66 atoms): 1,053 to 1,254 s each on 16 vCPUs (AMD EPYC).", "a crystal's single points in VASP, in r²SCAN+rVV10, r²SCAN, PBEsol and the LDA, with Bader's charges by critic2, 2 runs (12 atoms): 207 to 257 s each on 8 vCPUs (AMD EPYC).", "a crystal's one-shot HSE06 single point in VASP, after one in r²SCAN+rVV10, 3 runs (12 atoms): 124 to 188 s each on 8 vCPUs (AMD EPYC).", "a crystal's r²SCAN+rVV10 relaxation in VASP, with steps from PET-MAD, 3 runs (12 to 24 atoms): 415 to 482 s each on 16 vCPUs (AMD EPYC).", "a crystal's single points in VASP, in r²SCAN+rVV10, r²SCAN, PBEsol and the LDA, with Bader's charges by critic2 (12 atoms): 176 s on 16 vCPUs (AMD EPYC).", "a molecule's r²SCAN+rVV10 relaxation in VASP, and its single points in the other functionals (3 atoms): 457 s on 16 vCPUs (AMD EPYC)."]}